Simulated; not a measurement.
{"series": "Capture at the levels of Bi_Ga in β-Ga₂O₃", "what_changes": "the charge", "about": "These values are gathered from the members' own records, and the series may have further members that aren't given here. A pair of members is compared in the methods that have both. The methods disagree on it if two put it in opposite orders, each by more than any stated margin, and it's otherwise too close to tell if one is within that margin. Signs are counted likewise. A percentage is null where the mean size is within the margin. Agreement between methods doesn't show that they're right.", "quantities": [{"quantity": "the level above the valence band, in eV", "methods_and_checks": ["DFT, in supercells of 120 to 224 sites, with the screened hybrid HSE06, r²SCAN with 1/ε∞ of exact exchange (DD-r²SCAN), the middle-range hybrid HISS and plain r²SCAN. Each has its own band edges and its own curves, along the line between the two charges' minima. A small v is a vacancy. HSE06's levels passed their lab check, missing 55 measured ones, mostly in Si, Ge and GaN, by 0.13 eV on average (10% of the gap), while HISS's and r²SCAN's failed it. HSE06's differences within a host missed by 0.14 eV, nearly their own mean size, its only three in oxides were about 0.4 eV too shallow, and no gate oxide or silicon nitride was checked."], "members": [{"member": "(+2/+1)", "note": "It lies on site 2 of Ga's 2 kinds (6 O at a mean 2.00 Å in the crystal).", "HSE06": 2.03, "DD-r²SCAN": 2.72, "HISS": 2.73, "r²SCAN": 1.11}, {"member": "(+1/0)", "note": "It lies on site 2 of Ga's 2 kinds (6 O at a mean 2.00 Å in the crystal).", "HSE06": 2.09, "DD-r²SCAN": 2.76, "HISS": 2.64, "r²SCAN": 1.3}], "agreement": {"margin": 0.03, "all methods": {"on_each_member's_sign": {"disagree": 0}, "on_each_pair's_order": {"agree": 0}}, "DD-r²SCAN against HSE06": {"on_each_member's_sign": {"disagree": 0}, "on_each_pair's_order": {"disagree": 0}, "mean_absolute_difference_as_percent_of_the_mean_size": 33.0, "mean_absolute_difference_in_changes_between_members_as_percent_of_their_mean_size": 33.3}, "HISS against HSE06": {"on_each_member's_sign": {"disagree": 0}, "on_each_pair's_order": {"agree": 0}, "mean_difference": 0.625, "mean_absolute_difference_as_percent_of_the_mean_size": 30.3, "mean_absolute_difference_in_changes_between_members_as_percent_of_their_mean_size": 250.0}, "r²SCAN against HSE06": {"on_each_member's_sign": {"disagree": 0}, "on_each_pair's_order": {"disagree": 0}, "mean_difference": -0.855, "mean_absolute_difference_as_percent_of_the_mean_size": 41.5, "mean_absolute_difference_in_changes_between_members_as_percent_of_their_mean_size": 216.7}}}, {"quantity": "the mean of the two charges' relaxation energies, in eV", "methods_and_checks": ["DFT, in supercells of 120 to 224 sites, with the screened hybrid HSE06, r²SCAN with 1/ε∞ of exact exchange (DD-r²SCAN), the middle-range hybrid HISS and plain r²SCAN. Each has its own band edges and its own curves, along the line between the two charges' minima. A small v is a vacancy. These missed their lab check: 20 in HSE06, mostly in GaN, were too large by 0.17 eV on average (53% of their mean), as an offset and not a factor, though changes within a host were good to 28%."], "members": [{"member": "(+2/+1)", "note": "It lies on site 2 of Ga's 2 kinds (6 O at a mean 2.00 Å in the crystal).", "HSE06": 1.21, "DD-r²SCAN": 1.32, "HISS": 1.39, "r²SCAN": 1.06}, {"member": "(+1/0)", "note": "It lies on site 2 of Ga's 2 kinds (6 O at a mean 2.00 Å in the crystal).", "HSE06": 0.98, "DD-r²SCAN": 1.05, "HISS": 1.11, "r²SCAN": 0.87}], "agreement": {"margin": 0.03, "all methods": {"on_each_member's_sign": {"disagree": 0}, "on_each_pair's_order": {"disagree": 0}}, "DD-r²SCAN against HSE06": {"on_each_member's_sign": {"disagree": 0}, "on_each_pair's_order": {"disagree": 0}, "mean_difference": 0.09, "mean_absolute_difference_as_percent_of_the_mean_size": 8.2, "mean_absolute_difference_in_changes_between_members_as_percent_of_their_mean_size": 17.4}, "HISS against HSE06": {"on_each_member's_sign": {"disagree": 0}, "on_each_pair's_order": {"disagree": 0}, "mean_difference": 0.155, "mean_absolute_difference_as_percent_of_the_mean_size": 14.2, "mean_absolute_difference_in_changes_between_members_as_percent_of_their_mean_size": 21.7}, "r²SCAN against HSE06": {"on_each_member's_sign": {"disagree": 0}, "on_each_pair's_order": {"disagree": 0}, "mean_difference": -0.13, "mean_absolute_difference_as_percent_of_the_mean_size": 11.9, "mean_absolute_difference_in_changes_between_members_as_percent_of_their_mean_size": 17.4}}}, {"quantity": "the classical barrier to capturing an electron, in eV, where the level is in the gap and the curves give one under 2.5", "methods_and_checks": ["DFT, in supercells of 120 to 224 sites, with the screened hybrid HSE06, r²SCAN with 1/ε∞ of exact exchange (DD-r²SCAN), the middle-range hybrid HISS and plain r²SCAN. Each has its own band edges and its own curves, along the line between the two charges' minima. A small v is a vacancy. These missed their lab check: half of 16 in HSE06 were 0.12 to 2.3 eV where the measured activation energy is under 0.09, so a high one doesn't show that the real capture is slow."], "members": [{"member": "(+2/+1)", "note": "It lies on site 2 of Ga's 2 kinds (6 O at a mean 2.00 Å in the crystal). HSE06's, DD-r²SCAN's, HISS's and r²SCAN's rest on an extended curve."}, {"member": "(+1/0)", "note": "It lies on site 2 of Ga's 2 kinds (6 O at a mean 2.00 Å in the crystal). HSE06's rests on an extended curve."}]}, {"quantity": "the classical barrier to capturing a hole, in eV, where the level is in the gap and the curves give one under 2.5", "methods_and_checks": ["DFT, in supercells of 120 to 224 sites, with the screened hybrid HSE06, r²SCAN with 1/ε∞ of exact exchange (DD-r²SCAN), the middle-range hybrid HISS and plain r²SCAN. Each has its own band edges and its own curves, along the line between the two charges' minima. A small v is a vacancy. These missed their lab check: half of 16 in HSE06 were 0.12 to 2.3 eV where the measured activation energy is under 0.09, so a high one doesn't show that the real capture is slow."], "members": [{"member": "(+2/+1)", "note": "It lies on site 2 of Ga's 2 kinds (6 O at a mean 2.00 Å in the crystal).", "r²SCAN": 0.0}, {"member": "(+1/0)", "note": "It lies on site 2 of Ga's 2 kinds (6 O at a mean 2.00 Å in the crystal).", "r²SCAN": 0.08}]}]}